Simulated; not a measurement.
{"formula": "La3CuGeSe7", "space_group": "P6_3", "property": "self-trapping of a carrier as a small polaron", "of": {"carrier": "electron"}, "method": {"name": "r²SCAN+rVV10 supercell at one k-point, searched from several distortions in PBEsol, with the carrier's self-interaction avoided by taking its energy from an orbital of the distorted, neutral cell and its forces from a run with a twentieth of it", "program": "VASP 6.6.1, with our DFT code for the permittivities", "known_error": "In 34 cases in oxides and halides, of which only three were free holes, it agreed with measurement on whether a carrier traps itself."}, "notes": ["Only a few of the crystal's bonds and sites were distorted, so a trap elsewhere isn't ruled out.", "The remaining notes are on the crystal's structure and ground state.", "r²SCAN+rVV10 puts Cu's and Ag's filled d levels too high, so such a compound's gap is typically 0.6 to 1.1 eV too narrow, and can close."], "structure": {"cell": {"a": 10.718, "c": 6.154}, "sites": [["La", "6c", 0.1306, 0.3562, 0], ["Cu", "2a", 0, 0, 0.0274], ["Ge", "2b", "1/3", "2/3", 0.4147], ["Se", "2b", "1/3", "2/3", 0.7924], ["Se", "6c", 0.0926, 0.2524, 0.5165], ["Se", "6c", 0.1006, 0.5797, 0.2644]], "relaxed_in": "r²SCAN+rVV10", "starting_structure": "a measured one from the Crystallography Open Database"}, "values": {"trapping_energy_eV": 0.0}, "ground_state": {"method": "r²SCAN+rVV10", "program": "our DFT code", "energy_above_hull_meV_per_atom": 0, "magnetic_order": "none"}, "notes_on_the_results": {"notes": ["The supercell has 48 atoms, and its images lie 10.7 Å apart. In that cell, at one mean-value k-point, away from Γ, VASP relaxed two starting distortions with PBEsol, in which none bound the electron, and then the likeliest of them with r²SCAN+rVV10. In r²SCAN+rVV10, at that k-point, the undistorted cell's lowest empty orbital is 45% on Se, 27% on La and 26% on Ge, counting only what lies within spheres about the atoms, which would miss much of it if it is s-like.", "No self-trapped electron was found. From the likeliest starting structure it spread too far to count as localised in both functionals, even when the forces that it exerts on the atoms were artificially increased. So the trapping energy is given as 0. A large polaron, wider than the cell, isn't ruled out.", "A starting distortion around a single atom was calculated for La and Ge, and for no other element. Much of the conduction-band bottom lies on La, whose 4f levels r²SCAN+rVV10 puts too low, so the result is less certain than usual."]}, "run_times": {"this_property": ["Our DFT code, r²SCAN single point (24 atoms, 36 k-points): 44 s on 4 vCPUs (AMD EPYC).", "Our DFT code, r²SCAN single point (24 atoms, 96 k-points): 24 s on 16 vCPUs (AMD EPYC).", "Our DFT code, r²SCAN single point with band energies, 2 runs (24 atoms, 36 k-points): 26 s (bands at 18 k-points) and 40 s (bands at 38 k-points) on 16 vCPUs (AMD EPYC).", "Our DFT code, r²SCAN DFPT Γ-point phonons, permittivity and Born charges with their ground state (24 atoms, 45 k-points, further k-points of its own for the field's response): 3.2 min on 16 vCPUs (AMD EPYC).", "pydefect, finite-size charge corrections: 2 s on 4 vCPUs (AMD EPYC)."]}}